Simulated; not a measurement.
{"formula": "Sr3LaFe4O12", "space_group": "Im-3m", "property": "magnetic moments under pressure", "method": {"name": "r²SCAN+U (U = 2.5 eV on Fe), from cells of slightly less and more volume with the shape and atoms relaxed, at 0 K", "program": "dft", "known_error": "In our tests of r²SCAN on three strongly magnetic metals, the net moment's fall with pressure was within 12% of the measured one in two of them, but three times too small in YFe₂, and in 29 crystals whose d ln m/d ln V was 1 or more, another meta-GGA found no magnetic order in half, and typically differed by a factor of two in the rest."}, "notes": ["The remaining notes are on the crystal's structure and ground state.", "r²SCAN+U can choose the wrong magnetic order, or give one to a crystal that really has none."], "caution": "The crystal's structure or ground state is in some doubt; see the notes after the results.", "values": {"log_moment_slope_with_log_volume": 0.14, "hydrostatic_bulk_modulus_GPa": 172}, "structure": {"cell": {"a": 7.74}, "sites": [["Sr", "6b", 0, 0.5, 0.5], ["La", "2a", 0, 0, 0], ["Fe", "8c", 0.25, 0.25, 0.25], ["O", "24h", 0, 0.2465, 0.2465]], "relaxed_in": "r²SCAN+U (U = 2.5 eV on Fe)", "starting_structure": "a guess, made by putting other elements into another crystal's structure, and relaxing or resizing it with learned potentials"}, "ground_state": {"method": "r²SCAN+U", "program": "dft", "energy_above_hull_meV_per_atom": 0, "magnetic_order": "ferromagnetic"}, "notes_on_the_results": {"notes": ["With 2% less and more volume (steps of 0.02 in ln V), and the shape and atoms relaxed, in the same magnetic order, the pressure changes by +3.60 and −3.29 GPa, which is a bulk modulus of 172 GPa.", "The integral of the spin density's size, which is 0.87 μB per atom, changes by −0.26% when squeezed and by +0.28% when stretched, so d ln m/d ln V is 0.14. The net moment doesn't change.", "The remaining notes are on the crystal's structure and ground state.", "The Fe ions lie on a symmetry axis and, by a rough count from the net moment, may have their d level partly filled, and no run started from a Jahn–Teller distortion that alternates from ion to ion. So r²SCAN+U could have missed a gap that needs such a distortion, or an order of the orbitals or charges.", "The crystal comes out as a metal with its U, which suits insulators: a U favours moments, and an order of charges or orbitals that would open a gap can be missed."]}, "run_times": {"this_property": ["r²SCAN+U relaxation in a fixed cell, 3 runs (20 atoms, 8×8×8 k-mesh, spin-polarised): from 16 s (2 steps) to 21 s (3 steps) on 16 vCPUs (AMD EPYC), summing to 57 s."]}}